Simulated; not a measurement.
{"formula": "CaNb3S6", "space_group": "P6_322", "property": "band gap", "method": {"name": "HSE06, without phonons or spin–orbit coupling", "program": "dft", "known_error": "In our tests HSE06 closed several narrow gaps, of up to 0.3 eV, and an optical one of 0.75 eV. A zero can also be false where the real crystal has a lower symmetry."}, "notes": ["The calculation keeps the crystal's symmetry, so it could miss a gap that needs orbitals or charges to order, or atoms to pair."], "structure": {"cell": {"a": 5.835, "c": 14.247}, "sites": [["Ca", "2c", "1/3", "2/3", 0.25], ["Nb", "2a", 0, 0, 0], ["Nb", "4f", "1/3", "2/3", 0.5005], ["S", "12i", 0.0016, 0.3329, 0.6088]], "relaxed_in": "r²SCAN", "starting_structure": "a guess, made by putting other elements into another crystal's structure, and relaxing or resizing it with learned potentials"}, "values": {"band_gap_eV": 0.0}, "ground_state": {"method": "r²SCAN", "program": "dft", "energy_above_hull_meV_per_atom": 0, "band_gap_eV": 0.0, "magnetic_order": "none"}, "run_times": {"this_property": ["HSE06 single point with band energies (20 atoms, 50 k-points, bands at 4 k-points): 50 s on 16 vCPUs (AMD EPYC).", "HSE06 single point (20 atoms, 50 k-points): 28 s on 16 vCPUs (AMD EPYC).", "Together these used 21 vCPU-minutes."]}}